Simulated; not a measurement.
{"formula": "Ir2HfAl", "space_group": "I4/mmm", "property": "optical response and colour of a metal", "method": {"name": "r²SCAN", "program": "dft", "known_error": "In our tests on 21 metals, its reflectance near 633 nm missed the measured one by 4 percentage points in the median, but by 19 to 28 in copper, TiN and AuAl₂, and in an earlier test by 38 in VN."}, "notes": ["The spectrum is that of independent particles, without local fields or spin–orbit coupling. The free electrons' damping isn't calculated, but taken as 0.1 eV. The transitions between bands are smeared by 0.1 eV, and their lifetimes, which would smooth peaks and dips, are left out.", "A reflectance is a flat surface's at normal incidence, and the colour is that of its mirror reflection in daylight. They and ε are means over polarisations. The film is free-standing and has that mean ε, and the sunlight is AM1.5G. The sphere is far smaller than the wavelength, and a value for a range is a mean over photon energy.", "The lowest plasmon is taken as the first energy at which ε₁ rises through zero with an ε₂ under 2, or under 5 if that zero is sharp. The strongest peak of energy loss can lie far higher. Over 8 eV ε₁ often grazes zero, so the plasmon can be many eV wide, and another zero could have counted. Its energy hasn't been tested against measurement."], "caution": "Some of these results are doubtful; see the notes after them.", "structure": {"cell": {"a": 4.226, "c": 6.963}, "sites": [["Ir", "4d", 0, 0.5, 0.25], ["Hf", "2a", 0, 0, 0], ["Al", "2b", 0, 0, 0.5]], "relaxed_in": "r²SCAN", "starting_structure": "a calculated one from the Open Quantum Materials Database"}, "values": {"unscreened_plasma_energy_of_free_electrons_eV": 5.32, "least_unscreened_plasma_energy_over_polarisations_eV": 1.33, "polarisation_of_plasmon_and_onset": "along c", "lowest_plasmon_eV": 20.11, "interband_onset_eV": null, "reflectance_percent": {"450 nm": 48, "550 nm": 47, "633 nm": 58, "650 nm": 59}, "permittivity_at_633_nm": {"ε1": 14, "ε2": 11}, "interband_ε2": {"0.5 eV": 0.68, "0.75 eV": 3.5, "1 eV": 5.9, "1.25 eV": 8.1, "1.5 eV": 9.7, "2 eV": 11, "3 eV": 18, "5 eV": 13}, "colour_CIELAB": {"L*": 76, "a*": 7, "b*": 3, "C*": 8}, "sunlight_absorbed_by_an_opaque_piece_percent": 43, "daylight_through_a_10_nm_film_percent": 25, "width_of_hyperbolic_range_eV": 1.83, "absorption_of_a_small_sphere_in_water_um2_per_um3": {"400 to 700 nm": 14, "700 to 1350 nm": 1.8}, "mean_interband_ε2_from_800_to_2500_nm": 5.9}, "ground_state": {"method": "r²SCAN", "program": "dft", "energy_above_hull_meV_per_atom": 0, "magnetic_order": "none"}, "notes_on_the_results": {"notes": ["The free electrons' plasma energy is 5.32 eV (1.3 across c and 9.0 along c). The plasmon is given for light polarised along c, where the crystal conducts best. That polarisation's ε₁ first rises through zero at 2.35 eV, but with an ε₂ of 4.4 that is too damped to count as a plasmon. With such a loss a zero counts only if its width is under a fifth of its energy, and this one's width is 0.61 eV. The lowest zero that is sharp, or has little loss, is the plasmon at 20.11 eV.", "Up to 8 eV, the mean ε₂ of the transitions between bands has local peaks of 25 at 2.6 eV and 15 at 4.5 eV. For light polarised along c, the ε₂ of the transitions between bands is already over 1 at 0.3 eV, the lowest energy that is looked at, so no onset is given. But it falls under 1 higher up. Counting only energies below 5 eV, it stays there longest from 0.31 eV, and that stretch ends at 1.20 eV. A clear window, in which it stays under 1 just above the plasmon, is looked for only where the plasmon lies under 5 eV.", "At 633 nm, by axis, ε is 25 + 15i across c and −7.4 + 3.5i along c. Depending on the polarisation, it reflects 49% across c and 76% along c, a contrast of 27 points.", "Between 0.5 and 5 eV, a small sphere of it in water absorbs with its most prominent peak at 2.14 eV, where its cross-section for each volume is 23 μm² per μm³ and ε is −3.5 + 3.7i for the polarisation that absorbs most. By 5 eV that cross-section has risen further, to 33. The sphere's plasmon needs ε₁ near −3.5 and a small ε₂.", "From 0.3 eV, the lowest energy that is looked at, to 2.13 eV the crystal is hyperbolic: ε₁ is negative for one polarisation and positive for another, and in both larger in size than ε₂. The loss matters least at 0.68 eV, where ε is 27 + 4.1i across c and −160 + 25i along c. Its upper end is set by the negative ε₁, and just beyond it ε is −3.5 + 3.7i along c.", "Its free electrons move almost only along one direction. Such a metal often opens a gap by a Peierls distortion, which needs a larger cell or less symmetry than the relaxation allows."]}, "run_times": {"this_property": ["r²SCAN single point with independent-particle optics (4 atoms, 10×10×10 k-mesh, 35 empty bands): 3.5 min on 4 vCPUs (AMD EPYC)."]}}